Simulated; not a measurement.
{"formula": "TlTaS3", "space_group": "Pnma", "property": "point defect", "of": {"defect": "W on Ta's site"}, "method": {"name": "HSE06 supercell at one k-point, with the atoms held where r²SCAN left them after a search in PBEsol, and corrected for its size", "program": "VASP 6.6.1, with our DFT code for the band gap and the permittivities, our DFT code for the step to the valence-band top, our DFT code for the search for higher spins, and pydefect 0.10.1 for the correction", "known_error": "Twenty donors' levels were 0.13 eV from measured ones on average, but the eight deeper than 0.1 eV were 0.3 off and the worst 1.2. Any check of this hybrid's levels against measurement, here or in the notes, used r²SCAN's step from the supercell's highest filled level to the valence-band top. None was repeated with the hybrid's own step, which is used here. That step is calculated in our DFT code, and is taken to be the same in VASP."}, "notes": ["Charges from +1 to −1 were calculated, in a supercell of 60 atoms whose images lie 10.0 Å apart. There, at one mean-value k-point, away from Γ, VASP relaxed eleven defect structures with PBEsol, and then, with r²SCAN, the best at each charge that the defect held. A relaxation stops, often at its first step in the second functional, once it is predicted to gain under 4 meV more in the first or 8 meV in the second, and that gain is counted. One that runs out of steps may have up to 50 meV left. The size correction (after Kumagai and Oba) uses a static permittivity of 20 to over 200 by axis.", "Where W has a partly filled d or f shell, its levels are less sure, since its structures and spins come from semilocal functionals, and a hybrid too can misplace such a shell.", "Spin–orbit coupling is left out, though it is strong in the 5d shell of W, so any level or spin that involves that shell is less sure."], "caution": "Some of these results are doubtful; see the notes after them.", "structure": {"cell": {"a": 9.34, "b": 3.519, "c": 14.456}, "sites": [["Tl", "4c", 0.0253, 0.25, 0.1726], ["Ta", "4c", 0.3389, 0.25, 0.9305], ["S", "4c", 0.2461, 0.25, 0.7875], ["S", "4c", 0.3082, 0.25, 0.5], ["S", "4c", 0.479, 0.25, 0.0982]], "relaxed_in": "r²SCAN", "starting_structure": "a measured one from the Crystallography Open Database"}, "values": {"host_band_gap_eV": 1.09, "stable_charges": [1, 0, -1], "transition_levels": [{"charges": "+1/0", "above_valence_band_eV": 0.63, "below_conduction_band_eV": 0.46}, {"charges": "0/-1", "above_valence_band_eV": 1.0, "below_conduction_band_eV": 0.09}]}, "ground_state": {"method": "r²SCAN", "program": "our DFT code", "energy_above_hull_meV_per_atom": 0, "magnetic_order": "none"}, "notes_on_the_results": {"notes": ["VASP then ran HSE06 on four of the defect's structures and on the perfect cell, with the atoms held. Those are the states that were stable in r²SCAN or might become so, with any other spin that lay lowest in PBEsol but that neither of the two could hold, and the hybrid hasn't tested any other charge. The valence-band top is the perfect cell's highest level, moved by HSE06's own step from its k-point to the true top, and the gap of 1.1 eV is HSE06's by our DFT code. These values leave out spin–orbit coupling, which hardly changes the ground state's gap. The step from the perfect cell's highest filled level to the valence-band top is 0.24 eV, by two HSE06 runs in our DFT code on r²SCAN's structures: the perfect supercell at its one k-point, and the crystal's own cell on a k-mesh. Having only one k-point shifts that level, usually downwards through the exact exchange, and counting the step from it cancels that error.", "As the Fermi level rises through the gap, the defect's charge goes from +1 to 0, then −1. (+1/0) lies 0.63 eV above the valence-band top and 0.46 eV below the conduction-band bottom. (0/−1) lies 1.00 eV above the valence-band top and 0.09 eV below the conduction-band bottom.", "Counting from the valence-band top, the study from r²SCAN's energies, in the same gap, has (+1/0) at 0.73 eV; (0/−1) unsettled at 1.04 eV. That study's energy at a charge of 0 isn't plain r²SCAN's, whose self-interaction tends to spread a carrier. The trapped electron's energy is taken from its orbital, as calculated in the same structure without that carrier.", "At a charge of +1, it has 5 S at 2.16 to 2.57 Å, where Ta had 5 S at 2.24 to 2.48 Å. At a charge of 0, with one unpaired electron and 76% of the atoms' spin on one W, it has 5 S at 2.16 to 2.46 Å, where Ta had 5 S at 2.24 to 2.48 Å. At a charge of −1, it has 5 S at 2.15 to 2.49 Å, where Ta had 5 S at 2.24 to 2.48 Å.", "Where a closed shell's last filled and first empty orbitals lay close in energy and were at least partly localised, our DFT code relaxed it in r²SCAN both without spin and as a triplet. For the charge of −1, where they lay 0.46 eV apart, the triplet puts an electron into the conduction band, and so isn't counted as a state of the defect; its total energy is 0.18 eV higher than the closed shell's. Our DFT code then ran HSE06 on both spins, each held at its own structure in r²SCAN. In HSE06 the triplet at −1 puts a carrier into a band. At the closed shell's structure instead, the triplet lies 0.62 eV higher than the closed shell. No state with opposed spins and no net moment was sought.", "With self-interaction taken out, the study in r²SCAN traps an electron 0.36 eV from the conduction-band bottom, at a charge of 0. Methods can differ by half an eV or more on such a carrier, even on one structure.", "Each charge's spin was chosen at a k-point that splits degenerate levels, and in PBEsol unless another came close there or a triplet was run as above, so a higher one may be the true one. Only the nearest neighbours are listed, so longer bonds may be left out.", "The level (0/−1) lies so near the conduction-band bottom that the charge −1 may not be stable.", "The remaining notes are on the crystal's structure and ground state.", "Without spin–orbit coupling, a narrow gap in r²SCAN of a compound of Sb, Te, Hg or Tl can be too wide as well as too narrow."]}, "run_times": {"this_property": ["Our DFT code, r²SCAN single point (20 atoms, 20 k-points): 9 s on 4 vCPUs (AMD EPYC).", "Our DFT code, r²SCAN single point (20 atoms, 84 k-points): 19 s on 4 vCPUs (AMD EPYC).", "Our DFT code, HSE06 single point with band energies (20 atoms, 32 k-points, bands at 3 k-points): 2.1 min on 32 vCPUs (AMD EPYC).", "Our DFT code, HSE06 single point (20 atoms, 32 k-points): 93 s on 32 vCPUs (AMD EPYC).", "Our DFT code, r²SCAN single point with band energies (20 atoms, 48 k-points, bands at 4 k-points): 17 s on 4 vCPUs (AMD EPYC).", "Our DFT code, r²SCAN DFPT Γ-point phonons, permittivity and Born charges with their ground state (20 atoms, 84 k-points, 384-point k-mesh for the density and further k-points of its own for the field's response): 4.6 min on 16 vCPUs (AMD EPYC).", "Our DFT code, r²SCAN DFPT Γ-point phonons with their ground state (20 atoms, 330 k-points): 4.2 min on 16 vCPUs (AMD EPYC).", "pydefect, finite-size charge corrections, 21 runs: 2 to 5 s each on 4 vCPUs, summing to 78 s.", "Our DFT code, r²SCAN relaxation of a supercell's atoms, to compare its spins, 2 runs (60 atoms, 1 k-point): 43 s (3 steps) and 3.5 min (spin-polarised, 5 steps) on 4 vCPUs (Intel Xeon).", "Our DFT code, HSE06 single point of a supercell, to compare its spins, 3 runs (60 atoms, 1 k-point): from 2.0 min to 18 min (spin-polarised) on 4 vCPUs (Intel Xeon), summing to 25 min.", "Our DFT code, HSE06 single point of the perfect supercell for the step to the valence-band top (60 atoms, 1 k-point): 46 s on 16 vCPUs (Intel Xeon).", "Our DFT code, HSE06 single point with band edges for the step to the valence-band top (20 atoms, 42 k-points): 75 s on 16 vCPUs (Intel Xeon).", "Its runs, timed or not, include those on the perfect crystal, and the semilocal search for the defect's structures."]}}